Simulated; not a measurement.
{"formula": "Rh5IrPd2", "space_group": "I4/mmm", "property": "Mössbauer parameters", "of": {"nucleus": "193Ir"}, "method": {"name": "r²SCAN", "program": "dft", "known_error": "These runs use's own PAW data, which differ from the ground state's."}, "notes": ["Spin–orbit coupling is left out, which can move the gradients at and beside Ir. In our tests it moved some heavy elements' by next to nothing, and Bi's in Bi₂Se₃ by over half."], "structure": {"cell": {"a": 3.829, "c": 15.369}, "sites": [["Rh", "2a", 0, 0, 0], ["Rh", "8g", 0, 0.5, 0.1203], ["Ir", "2b", 0, 0, 0.5], ["Pd", "4e", 0, 0, 0.2492]], "relaxed_in": "r²SCAN", "starting_structure": "a calculated one from the Alexandria database"}, "values": {"sites": {"Ir": {"isomer_shift_mm_per_s": 0.81, "quadrupole_splitting_mm_per_s": -0.61, "Vzz_1e21_V_per_m2": -3.98, "asymmetry": 0, "Vzz_axis": "along c"}}}, "ground_state": {"method": "r²SCAN", "program": "dft", "energy_above_hull_meV_per_atom": 44, "magnetic_order": "none"}, "notes_on_the_results": {"notes": ["The parameters are for atoms at rest. Velocities are for the γ ray of 73 keV. The splitting has the sign of eQVzz, for the ground level's tabulated quadrupole moment Q of +751 mb (Stone, IAEA, INDC(NDS)-0833, 2021).", "By Löwdin's projections in the DFT code, Ir's d orbitals hold 7.78 electrons, and dxy + dx²−y² − (dxz + dyz)/2 − dz² is −0.01, with z along the axis of Vzz. These counts move charge from anions to cations, so they compare only between sites with like neighbours, and to about 0.03 electron. A positive imbalance makes Vzz more positive, but uneven p orbitals, which aren't counted, often outweigh it.", "The isomer shift is against Ir metal, from the density at the nucleus by a straight line that is fitted to the measured shifts of 7 sites. So few sites make the known error itself unsure, and five of them are complex ions, which we calculated in salts of our own choice."]}, "run_times": {"this_property": ["r²SCAN single point with electric field gradients (8 atoms, 3,888 k-points): 90 s on 4 vCPUs (Intel Xeon).", "r²SCAN single point with electric field gradients on a coarser k-mesh as a check (8 atoms, 1,728 k-points): 21 s on 4 vCPUs (Intel Xeon).", "r²SCAN single point (8 atoms, 800 k-points): 23 s on 4 vCPUs (AMD EPYC).", "Together these used 8.9 vCPU-minutes."]}}